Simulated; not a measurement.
{"formula": "Sr7Mn4O12", "space_group": "P2_1/c", "property": "relaxed structure and formation energy", "method": {"name": "r²SCAN+U (U = 1.7 eV on Mn)", "program": "dft", "known_error": "On oxides and halides with a U in our tests, it missed measured formation enthalpies by 0.03 eV per atom and volumes by 1% on average. Its competing phases and elements may have used any of our builds. Put on one zero, their energies agreed within 0.13 meV per atom in nine of ten, but about one magnetic run in fifty ended in another state."}, "notes": ["A learned potential took the relaxation's first steps, and DFT finished it. No distortion of lower symmetry was looked for, except any that an order of spins or orbitals brings, so the crystal may be unstable against one.", "The hull is built from a list of measured and predicted phases of these elements, in the same method. Most of those were relaxed by a learned potential and then loosely by DFT, which in a few left the potential's cell as it was.", "The energies of the metals with a U, and of O₂, F₂ and Cl₂, each have a shift that is fitted to measured formation enthalpies.", "A label such as Sr1 counts that element's sites, in the structure's order.", "The formation energy is relative to fcc Sr (ferromagnetic in r²SCAN, unlike the real metal; the moments lower that metal by about 8 meV per Sr atom), Mn's fitted energy and O₂'s fitted energy.", "Our list of phases has no other structure of this formula, so none was compared.", "In our tests on oxides, the gap in r²SCAN with a U missed measured ones by 0.5 eV on average, and was about as often too wide as too narrow.", "r²SCAN+U can choose the wrong magnetic order, or give one to a crystal that really has none."], "caution": "Some of these results are doubtful; see the notes after them.", "structure": {"cell": {"a": 6.957, "b": 9.649, "c": 10.038, "beta": 93.45}, "sites": [["Sr", "2a", 0, 0, 0], ["Sr", "4e", 0.1646, 0.1498, 0.2894], ["Sr", "4e", 0.3529, 0.0105, 0.6713], ["Sr", "4e", 0.5008, 0.6824, 0.4686], ["Mn", "4e", 0.07, 0.6581, 0.9344], ["Mn", "4e", 0.2631, 0.6753, 0.727], ["O", "4e", 0.0038, 0.6023, 0.738], ["O", "4e", 0.1723, 0.2293, 0.5299], ["O", "4e", 0.1792, 0.6664, 0.3295], ["O", "4e", 0.3245, 0.5772, 0.9272], ["O", "4e", 0.3362, 0.5223, 0.6239], ["O", "4e", 0.4925, 0.2429, 0.2875]], "relaxed_in": "r²SCAN+U (U = 1.7 eV on Mn)", "before_relaxation": {"source": "a measured one from the Crystallography Open Database", "space_group": "P2_1/c", "cell": {"a": 6.954, "b": 9.674, "c": 10.041, "beta": 93.32}, "sites": [["Sr", "2a", 0, 0, 0], ["Sr", "4e", 0.1682, 0.1432, 0.2935], ["Sr", "4e", 0.3471, 0.013, 0.675], ["Sr", "4e", 0.4938, 0.6863, 0.4641], ["Mn", "4e", 0.0875, 0.6693, 0.93], ["Mn", "4e", 0.27, 0.668, 0.7301], ["O", "4e", 0.0007, 0.5947, 0.7374], ["O", "4e", 0.1657, 0.2269, 0.5238], ["O", "4e", 0.1796, 0.6634, 0.3322], ["O", "4e", 0.3147, 0.5699, 0.9329], ["O", "4e", 0.3482, 0.5237, 0.6287], ["O", "4e", 0.4928, 0.2494, 0.2866]]}}, "values": {"formation_energy_eV_per_atom": -2.68, "energy_above_hull_meV_per_atom": 31, "band_gap_eV": 2.19, "gap_is_direct": false, "least_direct_gap_eV": 2.29, "density_g_per_cm3": 5.06, "volume_Å3_per_atom": 14.62, "magnetic_order": "antiferromagnetic", "kind_of_order_is_decided_in_this_method": true, "net_moment_μB_per_formula_unit": 0.0, "dimensions_of_bonding": 3, "is_polar": false, "nearest_neighbours_Å": {"Mn–O": 1.87, "Sr–O": 2.43}, "neighbours": {"Sr1": "8 O at 2.58 to 2.88 Å [SrO₈ cube]", "Sr2": "8 O at 2.45 to 2.86 Å", "Sr3": "8 O at 2.59 to 2.89 Å", "Sr4": "7 O at 2.43 to 2.65 Å", "Mn1": "4 O at 1.87 to 2.16 Å and 1 Mn at 2.55 Å [MnO₄, with angles of 79 to 171°]", "Mn2": "5 O (2 at 1.89, 2 at 1.95 and 1 at 2.24 Å) and 1 Mn at 2.55 Å", "O1 and O3": "2 Mn at 1.95 to 2.16 Å (77 to 79° apart) and 4 Sr at 2.57 to 2.84 Å", "O2, O5 and O6": "1 Mn at 1.87 to 1.89 Å and 5 Sr at 2.43 to 2.89 Å", "O4": "2 Mn at 1.94 and 2.24 Å (75° apart) and 4 Sr (2 at 2.59, 1 at 2.65 and 1 at 2.79 Å)"}, "shortest_distances_of_other_pairs_Å": {"Sr–Mn": 3.16, "Sr–Sr": 3.38}, "lowest_mixture_of_other_formulas": [{"formula": "Sr4Mn2O7", "space_group": "P2_1/c", "share_of_atoms": 0.565, "formation_energy_eV_per_atom": -2.769, "structure_is_by_analogy": true}, {"formula": "SrMnO2", "space_group": "Pnma", "share_of_atoms": 0.348, "formation_energy_eV_per_atom": -2.532, "structure_is_from": "our own calculations"}, {"formula": "SrO", "space_group": "Fm-3m", "share_of_atoms": 0.087, "formation_energy_eV_per_atom": -3.05, "structure_is_from": "the Materials Project"}], "energy_above_that_mixture_meV_per_atom": 31}, "measured": ["The calculation began from the structure of COD 7102429 (doi:10.1039/b312792c).", "Measured: volume 14.66 Å³/atom (diffraction)."], "notes_on_the_results": {"notes": ["Through its 7 to 8 O, each Sr shares faces with 2 to 4 Sr and 0 to 2 Mn, edges with 4 to 8 Sr and 2 to 4 Mn, and corners with 4 to 7 Sr and 2 to 5 Mn. Through its 4 O, Mn1 shares faces with 1 Sr and 1 Mn, edges with 4 Sr, and corners with 6 Sr. Through its 5 O, Mn2 shares faces with 3 Sr and 1 Mn, edges with 4 Sr, and corners with 5 Sr.", "The relaxed crystal is itself among the listed phases, and the Materials Project or the COD lists a sample in its space group.", "Occupations of the d shells' natural orbitals, out of 1 for each spin, with U = 1.7 eV on Mn: Mn1, majority 1.00 × 2, 0.99, 0.97, 0.79 and minority 0.19, 0.11, 0.10, 0.08, 0.04; Mn2, majority 1.00, 0.99 × 2, 0.94, 0.48 and minority 0.29, 0.16, 0.12, 0.10, 0.09.", "The electrons with a U may settle in several states, and this is the lowest that a search found in this cell.", "The band gap is indirect, from the zone-boundary point k = (0.5, 0, 0) to the zone-boundary point k = (0, 0.5, 0). The least direct gap lies at the zone-boundary point k = (0, 0.5, 0). Here k is in the reciprocal axes of the conventional cell."]}, "run_times": {"relaxation_and_ground_state": ["The learned potential PET-OMat, first guess at the structure, which DFT may not use (46 atoms): 7 s on 4 vCPUs (Intel Xeon).", "r²SCAN+U single point, 59 runs (spin-polarised): from 17 s (46 atoms, 16 k-points) to 1.8 min (46 atoms, 60 k-points) on 16 vCPUs (AMD EPYC), summing to 57 min.", "r²SCAN+U search for the lowest filling of the orbitals, 2 runs (46 atoms, spin-polarised, light settings): 78 s (6 k-points) and 3.1 min (4 k-points) on 4 vCPUs (AMD EPYC).", "r²SCAN+U relaxation, 2 runs (46 atoms, spin-polarised, 6 steps): 58 s (16 k-points) and 71 s (24 k-points) on 16 vCPUs (AMD EPYC).", "r²SCAN+U single point with band energies, 2 runs (46 atoms, 60 k-points, spin-polarised): 2.5 min (bands at 29 k-points) and 2.6 min (bands at 47 k-points) on 16 vCPUs (AMD EPYC).", "Together these used 17 vCPU-hours."]}}